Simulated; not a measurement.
{"formula": "Li2CdGeCl6", "space_group": "R3", "property": "band gap", "method": {"name": "HSE06, without phonons or spin–orbit coupling, but for the values that name the coupling", "program": "dft"}, "notes": ["HSE06's band edges were sought on its k-mesh, at points where the ground state's bands lie at or near their edges, and where its own levels pointed to a narrower gap. So a place that symmetry doesn't fix is usually taken from those bands, and is only rough.", "Coordinates of k are in the reciprocal axes of the conventional cell."], "values": {"band_gap_eV": 4.11, "gap_type": "indirect", "valence_top_at": "near k = (0, 0.37, 1.2)", "conduction_bottom_at": "zone-boundary point k = (0.5, 0, 0.5)", "least_direct_gap_eV": 4.35, "least_direct_gap_at": "zone-boundary point k = (0.5, 0, 0.5)", "band_gap_with_spin_orbit_eV": 4.1}, "structure": {"cell": {"a": 6.529, "c": 17.929}, "sites": [["Li", "3a", 0, 0, 0], ["Li", "3a", 0, 0, 0.4966], ["Cd", "3a", 0, 0, 0.1943], ["Ge", "3a", 0, 0, 0.6921], ["Cl", "9b", 0.0123, 0.3207, 0.5956], ["Cl", "9b", 0.0143, 0.6494, 0.7629]], "relaxed_in": "r²SCAN", "starting_structure": "a calculated one from the Alexandria database"}, "ground_state": {"method": "r²SCAN", "program": "dft", "energy_above_hull_meV_per_atom": 46, "band_gap_eV": 3.48, "magnetic_order": "none"}, "notes_on_the_results": {"notes": ["The gap with spin–orbit coupling is HSE06's, less the 0.01 eV that the coupling takes from the gap in r²SCAN on this structure."], "on_the_method": {"known_error": "In our tests on ten ionic halides to which it gave 4 to 6 eV, HSE06 was 1.1 to 2.6 eV narrower than the measured band gap."}}, "run_times": {"this_property": ["HSE06 single point with band energies (10 atoms, 3×3×3 k-mesh, bands at 4 k-points): 22 s on 16 vCPUs (Intel Xeon).", "r²SCAN+SOC single point with band energies (10 atoms, 50 k-points, with a search for the band edges over many further k-points): 28 s on 16 vCPUs (Intel Xeon).", "Together these used 13 vCPU-minutes.", "Of these, the runs added for a study of the band edges with spin–orbit coupling (methods run: r²SCAN+SOC) used 7.5 vCPU-minutes.", "A calculation may also rest on runs that weren't added for it."]}}